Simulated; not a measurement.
{"series": "CCHCHCHC(C)CHC* → CCHC(C)CHCHCC* + H* on Ru(0001)", "what_changes": "the layer that covers the face", "about": "These values are gathered from the members' own records, and the series may have further members that aren't given here. A pair of members is compared in the methods that have both. The methods disagree on it if two put it in opposite orders, each by more than any stated margin, and it's otherwise too close to tell if one is within that margin. Signs are counted likewise. A percentage is null where the mean size is within the margin. Agreement between methods doesn't show that they're right.", "quantities": [{"quantity": "the top above the reactants, in eV", "methods_and_checks": ["Plane-wave PAW DFT. rev-vdW-DF2 made the structures and vibrations, from starts that learned potentials proposed, and r²SCAN+rVV10, optB88-vdW and RPBE are single points on those structures. optB88-vdW is close kin to rev-vdW-DF2, so their agreement shows little. RPBE has no dispersion, so it binds large fragments too weakly, to the slab and to each other. A star marks what is adsorbed. Energies are electronic, with no zero-point energy unless they say so. PET-MAD ran with D3 dispersion. A covered cell keeps its whole layer, and no barrier to getting through that is counted. Against 15 barriers of small molecules on Ru, Rh, Ir and NiAl, derived from measurements (three are those of functionals that match molecular beams, one of them RPBE), the mean absolute error was 0.41 eV (46% of the mean size) in rev-vdW-DF2, 0.50 (55%) in r²SCAN+rVV10, 0.35 (39%) in optB88-vdW and 0.16 (18%) in RPBE. On average rev-vdW-DF2 put the 7 from the gas 0.56 eV (77%) too low, the 5 splittings on the surface 0.29 eV (31%) too low and the 3 recombinations 0.28 eV (22%) too high. In rev-vdW-DF2, 29 differences between them of over 0.2 eV (0.87 on average) were 58% off, and 86% had the right sign. So rev-vdW-DF2 missed our pass mark (0.2 eV and 25%, with differences under 50% off and 85% right in sign). RPBE met it. Trends between faces are barely tested. No measured case had a halogen, a precursor or a large ligand, or was on Mo or a silicide. That check is of clean faces. Among spectators only two values were checked, water's binding among O on Ru and CO's barrier to burning among O on Rh (with 0.44 of a layer, against the measured 0.5), and the mean absolute error was 0.18 eV (20% of the mean size) in rev-vdW-DF2, 0.33 (37%) in r²SCAN+rVV10, 0.18 (21%) in optB88-vdW and 0.27 (30%) in RPBE. These are too few for a pass."], "members": [{"member": "none", "rev-vdW-DF2": 1.38, "r²SCAN+rVV10": 1.41, "optB88-vdW": 1.4, "RPBE": 1.35}, {"member": "CN*, 2 in the cell, or 2.0 a nm²", "rev-vdW-DF2": 1.5, "r²SCAN+rVV10": 1.53, "optB88-vdW": 1.57, "RPBE": 1.53}, {"member": "CO*, 4 in the cell, or 3.9 a nm²", "note": "Its own record lists doubts.", "rev-vdW-DF2": 1.59, "r²SCAN+rVV10": 1.61, "optB88-vdW": 1.67, "RPBE": 1.66}, {"member": "O*, 4 in the cell, or 3.9 a nm²", "note": "Its own record lists doubts.", "rev-vdW-DF2": 1.68, "r²SCAN+rVV10": 1.74, "optB88-vdW": 1.77, "RPBE": 1.78}], "agreement": {"margin": 0.05, "all methods but RPBE": {"on_each_member's_sign": {"agree": 4, "disagree": 0}, "on_each_pair's_order": {"agree": 6, "disagree": 0}}, "all methods": {"on_each_member's_sign": {"agree": 4, "disagree": 0}, "on_each_pair's_order": {"agree": 6, "disagree": 0}}, "r²SCAN+rVV10 against rev-vdW-DF2": {"on_each_member's_sign": {"agree": 4, "disagree": 0}, "on_each_pair's_order": {"agree": 6, "disagree": 0}, "mean_difference": 0.035, "mean_absolute_difference_as_percent_of_the_mean_size": 2.3, "mean_absolute_difference_in_changes_between_members_as_percent_of_their_mean_size": 12.1}, "optB88-vdW against rev-vdW-DF2": {"on_each_member's_sign": {"agree": 4, "disagree": 0}, "on_each_pair's_order": {"agree": 6, "disagree": 0}, "mean_difference": 0.065, "mean_absolute_difference_as_percent_of_the_mean_size": 4.2, "mean_absolute_difference_in_changes_between_members_as_percent_of_their_mean_size": 22.2}, "RPBE against rev-vdW-DF2": {"on_each_member's_sign": {"agree": 4, "disagree": 0}, "on_each_pair's_order": {"agree": 6, "disagree": 0}, "mean_difference": 0.0425, "mean_absolute_difference_as_percent_of_the_mean_size": 3.7, "mean_absolute_difference_in_changes_between_members_as_percent_of_their_mean_size": 43.4}}}]}